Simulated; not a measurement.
{"formula": "CaVO3", "space_group": "P-1", "property": "band gap and magnetic moments under pressure", "method": {"name": "r²SCAN+U (U = 1 eV on V), from cells of slightly less and more volume with the shape and atoms relaxed, at 0 K", "program": "dft", "known_error": "In our tests of r²SCAN on nine mostly stiff crystals without moments, the gap's dE/d ln V was on average 1.0 eV from the measured one and its dE/dP 7 meV per GPa, though a soft crystal's error per GPa can be many times that, and those tests say nothing of a magnet's slopes."}, "notes": ["The remaining notes are on the crystal's structure and ground state.", "r²SCAN+U can choose the wrong magnetic order, or give one to a crystal that really has none.", "A U can give moments to a compound with one d electron that really has none, as it does the metal SrVO₃, and VO₂, whose ions really pair."], "caution": "Some of these results are doubtful; see the notes after them.", "structure": {"cell": {"a": 5.226, "b": 5.306, "c": 5.38, "alpha": 119.33, "beta": 119.14, "gamma": 90.13}, "sites": [["Ca", "2i", 0.2472, 0.7602, 0.5033], ["V", "1a", 0, 0, 0], ["V", "1e", 0.5, 0.5, 0], ["O", "2i", 0.2311, 0.2106, 0.4999], ["O", "2i", 0.2317, 0.3303, 0.048], ["O", "2i", 0.2857, 0.7992, 0.9842]], "relaxed_in": "r²SCAN+U (U = 1 eV on V)", "starting_structure": "a calculated one from the Alexandria database"}, "values": {"gap_slope_with_pressure_meV_per_GPa": -13.6, "gap_slope_with_log_volume_eV": 2.46, "least_direct_gap_slope_with_log_volume_eV": 1.56, "log_moment_slope_with_log_volume": 0.63, "hydrostatic_bulk_modulus_GPa": 182}, "ground_state": {"method": "r²SCAN+U", "program": "dft", "energy_above_hull_meV_per_atom": 11, "band_gap_eV": 0.21, "magnetic_order": "antiferromagnetic"}, "notes_on_the_results": {"notes": ["With 1% less and more volume (steps of 0.01 in ln V), and the shape and atoms relaxed, in the same magnetic order, the pressure changes by +1.85 and −1.78 GPa, which is a bulk modulus of 182 GPa. Each 1% of volume changes a by 0.37%, b by 0.39% and c by 0.28%, and the angles too.", "The r²SCAN+U gap changes by −25 meV when squeezed and by +24 meV when stretched, so dE/d ln V is 2.46 eV and dE/dP is −13.6 meV per GPa.", "The least direct gap changes by −16 meV when squeezed and by +16 meV when stretched, so its dE/d ln V is 1.56 eV and its dE/dP is −8.6 meV per GPa.", "The integral of the spin density's size, which is 0.22 μB per atom, changes by −0.63% when squeezed and by +0.63% when stretched, so d ln m/d ln V is 0.63.", "Its elastic constants didn't settle whether the structure is mechanically stable, and these results are for it with its symmetry kept.", "The remaining notes are on the crystal's structure and ground state.", "The crystal lies 11 meV per atom above another structure of this formula, one from the Materials Project in space group P2_1/c."]}, "run_times": {"this_property": ["r²SCAN+U relaxation in a fixed cell, 11 runs (20 atoms, 192 k-points, spin-polarised): from 28 s (1 step) to 2.4 min (4 steps) on 16 vCPUs (AMD EPYC), summing to 13 min.", "r²SCAN+U single point with band energies, 3 runs (20 atoms, 192 k-points, spin-polarised): from 39 s (bands at 285 k-points) to 51 s (bands at 296 k-points) on 16 vCPUs (AMD EPYC), summing to 2.3 min.", "Together these used 4.1 vCPU-hours."]}}